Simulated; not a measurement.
{"formula": "Pu3AsO3", "space_group": "R-3", "property": "magnetic ground state among collinear orders", "method": {"name": "r²SCAN", "program": "dft", "known_error": "On compounds of Ce, Yb and the actinides in our tests, it told rightly whether a magnet has a net moment or is an antiferromagnet in 29 of 41, and gave moments to 30 of 43 that have no magnetic order."}, "notes": ["The moments are spins alone, and a site's is that within a sphere whose radius is about 0.4 of its atom's shortest bond.", "The values with spin–orbit coupling rest on a further run, with no atom moved and the spins started along c. All the others leave it out. A small change in an actinide's spin doesn't show that the coupling matters little.", "The polarisation is averaged over about 0.1 eV.", "A partly filled 5f shell has several states in r²SCAN, and a calculation can end in one that is up to 0.1 eV per atom above the lowest, with another gap and another ranking of the magnetic orders. In our tests, r²SCAN's volumes for metals with moments on plutonium ran from 6% too small to 10% too large.", "The moments on plutonium are the spins alone, without the orbital moment, which opposes the spin and is usually as large or larger. The real moments on plutonium, and their order, may be quite different, and in many such metals they vanish. With five 5f electrons plutonium's real moment is about 1 μB at most, and with six it is zero, so a larger spin here doesn't mean a larger real moment.", "Without a U, r²SCAN can turn an insulating oxide or halide with moments into a metal.", "r²SCAN can give a metal moments that are too large, or that the real one lacks, and can choose the wrong order."], "caution": "Some of these results are doubtful; see the notes after them.", "structure": {"cell": {"a": 6.762, "c": 20.991}, "sites": [["Pu", "18f", 0.0034, 0.3502, 0.4039], ["As", "6c", 0, 0, 0.166], ["O", "18f", 0.0049, 0.3186, 0.6254]], "relaxed_in": "r²SCAN", "starting_structure": "a calculated one from the Alexandria database"}, "values": {"magnetic_order": "ferromagnetic", "kind_of_order_is_decided_in_this_method": true, "net_moment_μB_per_formula_unit": 15.0, "magnetisation_T": 1.26, "site_moments_μB": {"Pu": 4.29, "As": -0.17, "O": -0.05}, "spin_polarisation_at_fermi_level_percent": 100, "whole_band_gap_of_the_insulating_spin_eV": 1.29, "with_spin_orbit": {"sizes_of_spin_moments_μB": {"Pu": 4.11, "As": 0.16}, "net_spin_moment_μB_per_formula_unit": 14.56}, "without_it_on_the_same_k_points": {"sizes_of_spin_moments_μB": {"Pu": 4.29, "As": 0.17}, "net_spin_moment_μB_per_formula_unit": 15.0}, "list_of_orders": [{"order": "parallel spins", "energy_meV_per_magnetic_atom": 0}, {"order": "spins opposed in all of the Pu–Pu pairs at 3.70 Å, all at 3.77 Å and none at 4.53 Å", "energy_meV_per_magnetic_atom": 14.4}, {"order": "spins opposed in none of the Pu–Pu pairs at 3.70 Å, none at 3.77 Å and all at 4.53 Å", "energy_meV_per_magnetic_atom": 23}, {"order": "spins opposed in 1/6 of the Pu–Pu pairs at 3.70 Å, 1/6 at 3.77 Å and 1/3 at 4.53 Å", "energy_meV_per_magnetic_atom": 30}]}, "ground_state": {"method": "r²SCAN", "program": "dft", "energy_above_hull_meV_per_atom": 69}, "notes_on_the_results": {"notes": ["By their coarse meshes of k-points, the list's energies can be several meV off.", "This is the lowest state found from 11 collinear starts. The list's distances and energies, per Pu, are from rougher runs with fewer k-points, on the structure relaxed from parallel spins. With the two compared states relaxed and with the full k-points, the best other state lies 13.6 meV per Pu higher. The list leaves out further states, from +34 up.", "It is a half-metal, with its gap in the minority spin. DFT can miss strong correlation in the 5f bands of plutonium, so the real states at the Fermi level may be quite different.", "Spin–orbit coupling takes the ground state's density of states at the Fermi level from 0.47 to 0.87 per eV per atom. So large a change may come from a sharp peak, and is then unreliable."]}}